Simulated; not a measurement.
{"formula": "SrIn2As2", "space_group": "P6_3/mmc", "property": "relaxed structure and ground state", "method": {"name": "r²SCAN+D4", "program": "dft", "in_general": "The crystal is relaxed with density functional theory in a plane-wave PAW code, using r²SCAN+D4, with spin. That is r²SCAN, a meta-GGA functional, with the D4 correction for dispersion forces. DFT starts from a learned potential's guess (PET-MAD or PET-OMat) where that lies near the starting structure, and from the starting structure too where the guess goes far. A few collinear magnetic orders are tried wherever a moment survives, and the relaxation keeps the starting symmetry unless such an order lowers it. All this is at 0 K, for perfectly ordered crystals, without zero-point energy, spin–orbit coupling or a Hubbard U. D4 adds an attraction between pairs of atoms, whose strength goes by their elements, their numbers of neighbours and their estimated charges, and a term for triples. For many elements the pairs' strength can change abruptly with the number of neighbours, which put steps of up to 40 meV per atom in the energies of their measured crystals as we scaled the cells. Such steps turned up with Be, Na, Mg, K, Ca, Cr, Mn, Fe, Co, Ni, Rb, Sr, Tc, Ru, Pd, In, Sn, Cs, Ba, Eu, Re, Os, Tl and Pb, though seldom with some of them. Smaller ones, of up to about 7 meV per atom, also turned up with some of the other elements, most often Mo and W."}, "notes": ["The dispersion term of r²SCAN+D4 can change abruptly with an atom's number of neighbours. As we scaled measured crystals' cells, this put steps of up to 14 meV per atom in the energies of some with Sr, and of up to 8 meV per atom in the energies of some with In. We didn't check this crystal or its elements' references for such a step. One could make its cell and energy wrong."], "values": {"volume_Å3_per_atom": 28.21, "density_g_per_cm3": 5.5, "formation_energy_eV_per_atom": -0.796, "band_gap_eV": 0.09, "least_direct_gap_eV": 0.09, "magnetic_order": "none"}, "structure": {"cell": {"a": 4.236, "c": 18.154}, "sites": [["Sr", "2a", 0, 0, 0], ["In", "4f", "1/3", "2/3", 0.1733], ["As", "4f", "1/3", "2/3", 0.6088]], "relaxed_in": "r²SCAN+D4", "starting_structure": "a calculated one from the Materials Project", "before_relaxation": {"space_group": "P6_3/mmc", "cell": {"a": 4.259, "c": 18.205}, "sites": [["Sr", "2a", 0, 0, 0], ["In", "4f", "1/3", "2/3", 0.1731], ["As", "4f", "1/3", "2/3", 0.6088]]}}, "notes_on_the_results": {"notes": ["Relaxed SrIn₂As₂: space group P6_3/mmc, 10 atoms in the primitive cell, 28.21 Å³ per atom, 5.50 g/cm³", "Neighbours: Sr has 6 As at 3.14 Å [SrAs₆ octahedron, angles 85 to 95°]. In has 3 As at 2.71 Å and 1 In at 2.79 Å [InAs₃, with angles of 103°]. As has 3 In at 2.71 Å and 3 Sr at 3.14 Å. The shortest Sr–In distance is 3.98 Å.", "Formation energy: −0.796 eV per atom, from fcc Sr (space group Fm-3m, ferromagnetic in r²SCAN+D4, unlike the real metal; the moments lower it by about 8 meV per atom), fcc In (space group Fm-3m, not its usual form) and grey As (space group R-3m).", "Magnetism: no moments survive from a start with parallel spins.", "Band gap (r²SCAN+D4): 0.09 eV, direct, at Γ."]}, "run_times": {"this_calculation": ["r²SCAN+D4 single point, 4 runs (10 atoms): from 8 s (162 k-points, light settings) to 15 s (54 k-points, spin-polarised) on 4 vCPUs (AMD EPYC), summing to 47 s.", "r²SCAN+D4 relaxation (10 atoms, 162 k-points, 5 steps): 13 s on 16 vCPUs (AMD EPYC).", "r²SCAN+D4 single point with band energies (10 atoms, 243 k-points, bands at 96 k-points): 9 s on 16 vCPUs (AMD EPYC).", "r²SCAN+D4 single point with band energies, 2 runs (10 atoms, 243 k-points, bands at 3 k-points): 8 s each on 4 vCPUs (AMD EPYC).", "Together these used 10 vCPU-minutes."]}}